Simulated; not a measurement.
{"formula": "ZrGeO4", "space_group": "I4_1/amd", "property": "Seebeck coefficient against doping and temperature", "of": {"carriers": "holes"}, "method": {"name": "Boltzmann equation at a constant relaxation time, on HSE06's bands with spin–orbit coupling, as our own script fitted them to its levels and r²SCAN's", "program": "The DFT code and BoltzTraP2 26.3.1", "known_error": "In our only tests with gaps over 1 eV in r²SCAN, on three oxides and TiCoSb, whose gaps reach 2.2 eV, it fell short of all 14 measured coefficients, typically by a third."}, "notes": ["BoltzTraP2 interpolated the bands from 131 k-points that symmetry leaves distinct, and misses further points near the edges by about 2 meV.", "Each mass is that of one parabolic band with as many holes and the same conductivity or Seebeck coefficient.", "The values without an axis are for grains of all orientations side by side.", "While one sign of carrier conducts, the coefficient depends on how the relaxation time changes with energy, and not on its length. The second set of values has scattering in proportion to the density of states, which in doped crystals missed measurements by more, nearly always falling short, and sometimes had the wrong sign.", "Doping only moves the Fermi level in the static crystal's bands, which is crude at 10²¹ per cm³. Phonon drag and polarons are left out, and whether the crystal can be so doped or so heated isn't calculated.", "The remaining notes are on the crystal's structure and ground state.", "The gap in r²SCAN is typically 20 to 30% too narrow, by our tests."], "caution": "Some of these results are doubtful; see the notes after them.", "structure": {"origin_choice": 2, "cell": {"a": 6.712, "c": 6.276}, "sites": [["Zr", "4a", 0, 0.75, 0.125], ["Ge", "4b", 0, 0.25, 0.375], ["O", "16h", 0, 0.0626, 0.1828]], "relaxed_in": "r²SCAN", "starting_structure": "a calculated one from the Open Quantum Materials Database"}, "values": {"net_doping_per_cm3": [1e+18, 1e+19, 1e+20, 1e+21], "seebeck_coefficient_microvolt_per_K": {"300 K": [722, 524, 330, 152], "600 K": [813, 615, 417, 224], "900 K": [858, 659, 461, 265]}, "seebeck_coefficient_with_scattering_by_density_of_states_microvolt_per_K": {"300 K": [633, 435, 245, 101], "600 K": [746, 547, 351, 168], "900 K": [801, 603, 405, 213]}, "seebeck_coefficient_by_axis_microvolt_per_K": {"a": {"300 K": [716, 518, 324, 150], "600 K": [808, 610, 412, 220], "900 K": [851, 653, 455, 258]}, "c": {"300 K": [750, 552, 354, 161], "600 K": [832, 634, 436, 242], "900 K": [880, 682, 484, 288]}}, "conductivity_over_relaxation_time_1e18_per_ohm_m_s": {"300 K": [0.012, 0.12, 1.2, 12], "600 K": [0.011, 0.11, 1.1, 11], "900 K": [0.0096, 0.096, 0.96, 9.3]}, "conductivity_over_relaxation_time_by_axis_1e18_per_ohm_m_s": {"a": {"300 K": [0.015, 0.15, 1.5, 15], "600 K": [0.013, 0.13, 1.3, 13], "900 K": [0.011, 0.11, 1.1, 11]}, "c": {"300 K": [0.0062, 0.062, 0.64, 7.1], "600 K": [0.0067, 0.067, 0.67, 6.7], "900 K": [0.0064, 0.064, 0.64, 6.3]}}, "fermi_level_below_the_valence_band_top_eV": {"300 K": [-0.14, -0.08, -0.02, 0.06], "600 K": [-0.35, -0.23, -0.11, 0.02], "900 K": [-0.59, -0.41, -0.23, -0.04]}, "conductivity_mass_in_electron_masses": {"300 K": [2.3, 2.3, 2.3, 2.3], "600 K": [2.5, 2.5, 2.6, 2.6], "900 K": [2.9, 2.9, 3.0, 3.0]}, "seebeck_mass_in_electron_masses": {"300 K": [5.9, 5.9, 6.0, 6.2], "600 K": [5.9, 5.9, 5.9, 5.9], "900 K": [5.6, 5.6, 5.6, 5.5]}, "highest_power_factor_over_relaxation_time_1e10_W_per_m_K2_s": {"300 K": 28, "600 K": 54, "900 K": 65}, "doping_at_that_power_factor_per_cm3": {"300 K": 1e+21, "600 K": 1e+21, "900 K": 1e+21}, "seebeck_coefficient_at_that_power_factor_microvolt_per_K": {"300 K": 152, "600 K": 224, "900 K": 265}, "gap_of_these_bands_eV": 6.31}, "ground_state": {"method": "r²SCAN", "program": "dft", "energy_above_hull_meV_per_atom": 20, "magnetic_order": "none"}, "notes_on_the_results": {"notes": ["The bands are r²SCAN's, corrected by a fit to HSE06's own levels at 44 k-points. Near the edges the fit misses a point that is left out of it by about 5 meV, on average.", "The bands have a gap of 6.31 eV, against a gap of 5.12 eV in r²SCAN with spin–orbit coupling.", "Within 0.3 eV of their top, the valence bands have maxima at Γ (one valley), at the zone-boundary point k = (0.5, 0, 0.5) (4 valleys, 0.04 eV lower), at Γ (one valley, 0.10 eV lower), at Γ (one valley, 0.14 eV lower) and further off at other points. Here k is in the reciprocal axes of the conventional cell. Valleys with a barrier of under 15 meV between them count as one.", "The highest power factor is sought among the dopings of 10¹⁷ to 10²¹ per cm³ that give the coefficient the carriers' own sign, and leave the Fermi level within 0.5 eV of the gap. At 300, 600 and 900 K it is still rising at one of those limits.", "The remaining notes are on the crystal's structure and ground state.", "The crystal lies 20 meV per atom above another structure of this formula, a measured one (COD 1542115) in space group I4_1/a."]}, "run_times": {"this_property": ["r²SCAN+SOC single point with band energies, 3 runs (12 atoms, 4×4×4 k-mesh): from 8 s (bands at 16 k-points) to 18 s (bands at 95 k-points) on 16 vCPUs (AMD EPYC), summing to 37 s.", "r²SCAN+SOC single point with band energies, 3 runs (12 atoms, 4×4×4 k-mesh): from 11 s (bands at 6 k-points) to 14 s (bands at 11 k-points) on 4 vCPUs (AMD EPYC), summing to 38 s.", "Gaussian-process model of a hybrid's correction to the bands, 3 runs: 2 s each on 4 vCPUs (AMD EPYC), summing to 6 s.", "HSE06+SOC single point with band energies, 2 runs (12 atoms, 3×3×3 k-mesh, light settings): 54 s (bands at 17 k-points) and 57 s (bands at 21 k-points) on 16 vCPUs (AMD EPYC).", "BoltzTraP2, band interpolation and Boltzmann transport (12 atoms, 13 bands, 131 irreducible k-points): 9 s on 4 vCPUs (AMD EPYC).", "BoltzTraP2, band interpolation and search for valleys (12 atoms, 13 bands, 131 irreducible k-points): 4 s on 4 vCPUs (AMD EPYC).", "Together these used 43 vCPU-minutes."]}}